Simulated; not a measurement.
{"property": "binding energies and charge levels of a defect pair", "host": "wurtzite AlN", "formula": "AlN", "space_group": "P6_3mc", "defect": "Mg on a site of Al next to a vacancy of Al", "symbol": "Mg_Al–v_Al", "method": "The defects' values and the gaps are calculated by DFT, and not measured. The main ones are the hybrid HSE06's, with PBE0's and r²SCAN's beside them where those were obtained. The program is the DFT code (and for some runs version 0.2.0), a plane-wave PAW code, at 420 eV, with one mean-value k-point in each supercell. In every functional the cell is held at r²SCAN's lattice, and the host's sites and the distances between them are r²SCAN's. At each charge r²SCAN relaxed many starts in the small cell (sites, bonds made or broken, spins and random moves), and the best of those in the main cell. HSE06 then relaxed the best few at the charges that might be stable, with further starts where a carrier might settle on one atom. PBE0, whose gap is wider, relaxed HSE06's lowest states again. Charged cells have Kumagai and Oba's correction (Phys. Rev. B 89, 195205), by our own code, with the static permittivity. Band edges are the perfect crystal's in the same functional, a hybrid's from a coarse mesh plus r²SCAN's change to a fine one, and they aren't shifted to the measured gap. As a check of the size, r²SCAN's lowest structures were relaxed again in the large cell. There is no spin–orbit coupling, dispersion term or vibrational energy. Each run's spin is collinear and fixed. Open shells with no net spin were tried only on dangling bonds in a covalent crystal, or where some moments had turned over by themselves. Holes on separate anions were mostly tried only with parallel spins, so their net spin is undecided.", "known_error": "Against 60 measured levels of pairs, most of them in Si and none a deep one in an oxide, this method's HSE06 missed by 0.09 eV on average and by at most 0.42, so close levels or spins may be in the wrong order, and 14 of the 60 came out metastable or at or beyond a band's edge. Against 18 measured binding energies HSE06 missed by 0.21 eV on average and by at most 0.74, nearly always binding too strongly. Other functionals' values weren't checked against measurements. Levels in wide-gap oxides and nitrides are probably less sure, since they move with the share of exact exchange. The large cell moved about 95% of r²SCAN's levels and bindings by 0.09 eV or less, though it tends to move a layered host's further. Searching 61 defects again, with three times the random moves, found a lower state in HSE06 for 5 of them, by 0.2 to 0.5 eV, and at 7 of 183 stable charges.", "definitions": "The two parts are nearest neighbours of their kinds of site, and an interstitial lies beside its partner or on an atom beside it. A binding energy is the separate parts' energy less the pair's, so it's positive where they attract. At a fixed charge the parts share it in the cheapest way that their counted states allow, which may leave a hole (h⁺) or an electron (e⁻) to the crystal. At a given Fermi level each has its own stable charge, and electrons come and go at that level. A neutral defect is the lowest of its neutral state and its charged ones with their carriers given to the crystal, at the band's edge or self-trapped. Each charge has the lowest sites, shape and spin that were found for it, so a level may join states on unlike sites. Levels are thermodynamic. Stable charges, structures and unlabelled values are HSE06's. A level at or just beyond an edge is of a localised state, and may lie inside the real gap, above all where HSE06's is too narrow. Another functional's values are for the same charges, from its own valence band, and may lie outside its own gap. They're left out where no such state was obtained in it, or its lowest isn't counted. A state isn't counted if a carrier has over 30% of its weight spread on the far half of the atoms, so shallow, hydrogen-like levels are missing, and such a donor or acceptor shows as charged across the gap. Nor is one in which the host breaks down at an extreme charge, by joining its anions with more holes than the parts bring or by further atoms leaving their sites, though most that have a milder charge's shape do count, as do most pairs with v_O at +2. Such states weren't searched in full. A state's energy is its cell's less the perfect cell's, with its electrons exchanged at the valence band's top and no reservoir for its atoms. Its nearest atoms are in Å from its middle. An atom's moment is the spin in its share of the cell, which can be a neighbour's dangling bond's. A small v is a vacancy.", "notes_with_values_in_HSE06_unless_they_name_another_method": ["Some of these results are doubtful; see the notes after them."], "band_gap_eV": {"HSE06": 5.6, "PBE0": 6.32, "r2SCAN": 4.88}, "binding_energies": {"at_fixed_charge": [{"reaction": "Mg_Al(0) + v_Al(+1) + h⁺ → Mg_Al–v_Al(+2)", "binding_eV": {"HSE06": 0.53}}, {"reaction": "Mg_Al(-1) + v_Al(+1) → Mg_Al–v_Al(0)", "binding_eV": {"HSE06": 0.49, "PBE0": 0.49, "r2SCAN": 0.47, "r2SCAN_in_the_large_cell": 0.47}}, {"reaction": "Mg_Al(-1) + v_Al(0) → Mg_Al–v_Al(-1)", "binding_eV": {"HSE06": -0.01, "PBE0": 0.0, "r2SCAN": -0.05, "r2SCAN_in_the_large_cell": -0.04}}, {"reaction": "Mg_Al(-1) + v_Al(-1) → Mg_Al–v_Al(-2)", "binding_eV": {"HSE06": -0.29, "PBE0": -0.29, "r2SCAN": -0.37, "r2SCAN_in_the_large_cell": -0.34}}, {"reaction": "Mg_Al(-1) + v_Al(-2) → Mg_Al–v_Al(-3)", "binding_eV": {"HSE06": -0.81, "PBE0": -0.81, "r2SCAN": -0.85, "r2SCAN_in_the_large_cell": -0.74}}, {"reaction": "Mg_Al(-1) + v_Al(-3) → Mg_Al–v_Al(-4)", "binding_eV": {"HSE06": -1.35, "PBE0": -1.35, "r2SCAN": -1.35, "r2SCAN_in_the_large_cell": -1.37}}], "by_fermi_level_in_HSE06": [{"fermi_level": "the valence band's top", "reaction": "Mg_Al(0) + v_Al(+1) → Mg_Al–v_Al(+2) + e⁻", "doubt": "Undecided, since in HSE06 it would move by +0.6 eV with the rearranged states that aren't counted.", "binding_eV": {"HSE06": 0.53}}, {"fermi_level": "mid-gap", "reaction": "Mg_Al(-1) + v_Al(-2) → Mg_Al–v_Al(-2) + e⁻", "binding_eV": {"HSE06": -0.69}}, {"fermi_level": "the conduction band's bottom", "reaction": "Mg_Al(-1) + v_Al(-3) → Mg_Al–v_Al(-4)", "binding_eV": {"HSE06": -1.35}}], "between_neutral_defects_in_HSE06": {"binding_eV": {"HSE06": 0.83}, "with_their_carriers_in_the_crystal": []}, "further_apart_in_r2SCAN": {"charge": -4, "about": "Some pairings beyond nearest neighbours, on the nearest pair's kinds of site, each relaxed once at its spin, with no search. A negative energy means that it's bound more strongly.", "pairings": [{"sites_apart_Å": 4.37, "energy_above_the_nearest_pair_eV": {"r2SCAN": -0.35}}, {"sites_apart_Å": 4.37, "energy_above_the_nearest_pair_eV": {"r2SCAN": -0.3}}, {"sites_apart_Å": 4.37, "energy_above_the_nearest_pair_eV": {"r2SCAN": -0.28}}]}}, "stable_charges_in_HSE06": [2, 0, -1, -2, -3, -4], "charge_transition_levels": [{"transition": "(+2/0)", "above_valence_band_eV": {"HSE06": 0.36, "PBE0": 0.73, "r2SCAN": -0.41, "r2SCAN_in_the_large_cell": -0.43}, "below_conduction_band_in_HSE06_eV": 5.24}, {"transition": "(0/-1)", "above_valence_band_eV": {"HSE06": 1.52, "PBE0": 1.91, "r2SCAN": 0.85, "r2SCAN_in_the_large_cell": 0.86}, "below_conduction_band_in_HSE06_eV": 4.08}, {"transition": "(-1/-2)", "above_valence_band_eV": {"HSE06": 2.31, "PBE0": 2.68, "r2SCAN": 1.81, "r2SCAN_in_the_large_cell": 1.8}, "below_conduction_band_in_HSE06_eV": 3.29}, {"transition": "(-2/-3)", "above_valence_band_eV": {"HSE06": 2.92, "PBE0": 3.29, "r2SCAN": 2.42, "r2SCAN_in_the_large_cell": 2.37}, "below_conduction_band_in_HSE06_eV": 2.68}, {"transition": "(-3/-4)", "above_valence_band_eV": {"HSE06": 3.39, "PBE0": 3.77, "r2SCAN": 2.88, "r2SCAN_in_the_large_cell": 2.97}, "below_conduction_band_in_HSE06_eV": 2.21}], "levels_of_metastable_charges_between": [{"transition": "(+2/+1)", "above_valence_band_eV": {"HSE06": 0.39, "PBE0": 0.77, "r2SCAN": -0.73, "r2SCAN_in_the_large_cell": -0.78}, "below_conduction_band_in_HSE06_eV": 5.21}, {"transition": "(+1/0)", "above_valence_band_eV": {"HSE06": 0.33, "PBE0": 0.69, "r2SCAN": -0.09, "r2SCAN_in_the_large_cell": -0.07}, "below_conduction_band_in_HSE06_eV": 5.27}], "parts_alone": {"Mg_Al": {"stable_charges_in_HSE06": [0, -1], "charge_transition_levels": [{"transition": "(0/-1)", "above_valence_band_eV": {"HSE06": 0.68, "PBE0": 1.04, "r2SCAN": 0.29, "r2SCAN_in_the_large_cell": 0.3}, "below_conduction_band_in_HSE06_eV": 4.92}]}, "v_Al": {"stable_charges_in_HSE06": [1, 0, -1, -2, -3], "charge_transition_levels": [{"transition": "(+1/0)", "above_valence_band_eV": {"HSE06": 1.01, "PBE0": 1.41, "r2SCAN": 0.33, "r2SCAN_in_the_large_cell": 0.35}, "below_conduction_band_in_HSE06_eV": 4.59}, {"transition": "(0/-1)", "above_valence_band_eV": {"HSE06": 2.03, "PBE0": 2.39, "r2SCAN": 1.5, "r2SCAN_in_the_large_cell": 1.51}, "below_conduction_band_in_HSE06_eV": 3.57}, {"transition": "(-1/-2)", "above_valence_band_eV": {"HSE06": 2.4, "PBE0": 2.77, "r2SCAN": 1.94, "r2SCAN_in_the_large_cell": 1.96}, "below_conduction_band_in_HSE06_eV": 3.2}, {"transition": "(-2/-3)", "above_valence_band_eV": {"HSE06": 2.85, "PBE0": 3.22, "r2SCAN": 2.38, "r2SCAN_in_the_large_cell": 2.34}, "below_conduction_band_in_HSE06_eV": 2.75}]}}, "states": [{"method": "HSE06", "charge": 2, "stable_for_fermi_levels_eV": [0.0, 0.36], "net_spin_μB": 2, "structure": "One N lies between the sites, with 1 N at 1.26 Å and 2 Al at 2.03 to 2.05 Å. One N lies between the sites, with 1 N at 1.26 Å and 2 Al at 2.03 to 2.05 Å. One Mg lies on a 4-fold site of Al, with 4 N at 1.98 to 2.04 Å. A 4-fold site of N is empty, 1.01 Å from the N, 2.21 Å from the N and 3.69 Å from the Mg. A 4-fold site of Al is empty, 1.63 Å from the N, 1.62 Å from the N and 3.13 Å from the Mg. A 4-fold site of N is empty, 2.23 Å from the N, 1.03 Å from the N and 3.69 Å from the Mg. Its largest moments, in μB, are 0.86 on N and 0.83 on N.", "energy_eV": {"HSE06": -836.059}, "of_which_Kumagai_Oba_correction_eV": 0.539, "nearest_atoms": ["N 0.40 -0.96 0.05", "N 1.02 0.13 0.05", "Mg -1.92 1.11 -1.65", "N -0.32 0.19 -2.38", "N -3.59 0.14 -2.22", "N -1.92 3.04 -2.22", "Al 1.39 -2.49 0.94", "Al 2.85 0.04 0.95", "N -2.10 1.22 0.37", "Al -0.32 -1.50 -1.80", "Al 1.13 1.03 -1.79", "N -0.36 0.21 3.07", "Al -2.22 -2.65 1.03", "Al 1.18 3.27 1.03", "N 2.92 -1.69 0.30"], "next_state_found": {"method": "HSE06", "higher_by_eV": {"HSE06": 0.3}, "net_spin_μB": 4, "structure": "One Mg lies on a 4-fold site of Al, with 4 N at 2.00 to 2.03 Å. A 4-fold site of Al is empty, 3.12 Å from the Mg. Of the host's other atoms, these have drawn together: N–N from 3.11 to 1.27 Å. Of the host's other atoms, these have drawn apart: Al–N from 1.89 to 3.16 Å and Al–N from 1.89 to 3.06 Å. Its largest moments, in μB, are 0.87 on N, 0.84 on N, 0.83 on N and 0.79 on N."}}, {"method": "HSE06", "charge": 1, "stable_for_fermi_levels_eV": null, "net_spin_μB": 1, "structure": "One Mg lies on a 4-fold site of Al, with 4 N at 1.97 to 2.29 Å. A 4-fold site of Al is empty, 2.94 Å from the Mg. Its largest moments, in μB, are -0.84 on N, 0.84 on N, 0.84 on N, -0.79 on N and 0.68 on N. With opposed moments it may be a broken-symmetry stand-in, in which case the true spin state and the gaps to other spins may differ.", "energy_eV": {"HSE06": -835.666}, "of_which_Kumagai_Oba_correction_eV": 0.081}, {"method": "HSE06", "charge": 0, "stable_for_fermi_levels_eV": [0.36, 1.52], "net_spin_μB": 2, "structure": "One Mg lies on a 4-fold site of Al, with 4 N at 2.01 to 2.06 Å. A 4-fold site of Al is empty, 3.06 Å from the Mg. Its largest moments, in μB, are 0.85 on N, 0.84 on N, 0.84 on N and -0.80 on N. With opposed moments it may be a broken-symmetry stand-in, in which case the true spin state and the gaps to other spins may differ.", "energy_eV": {"HSE06": -835.34}, "of_which_Kumagai_Oba_correction_eV": 0, "nearest_atoms": ["Mg 0.79 0.46 1.22", "N 2.44 -0.54 0.64", "N 0.76 2.38 0.64", "N -0.92 -0.53 0.84", "N 0.75 0.43 3.28", "N -2.56 0.56 -1.89", "N -0.80 -2.50 -1.89", "N 0.99 0.57 -1.88"], "next_state_found": {"method": "HSE06", "higher_by_eV": {"HSE06": 0.01}, "net_spin_μB": 0, "structure": "One Mg lies on a 4-fold site of Al, with 4 N at 2.01 to 2.06 Å. A 4-fold site of Al is empty, 3.07 Å from the Mg. Its largest moments, in μB, are 0.84 on N, -0.84 on N, 0.84 on N and -0.82 on N. With opposed moments it may be a broken-symmetry stand-in, in which case the true spin state and the gaps to other spins may differ."}}, {"method": "HSE06", "charge": -1, "stable_for_fermi_levels_eV": [1.52, 2.31], "net_spin_μB": 3, "structure": "One Mg lies on a 4-fold site of Al, with 4 N at 2.00 to 2.03 Å. A 4-fold site of Al is empty, 3.06 Å from the Mg. Its largest moments, in μB, are 0.81 on N, 0.76 on N, 0.76 on N and 0.34 on N.", "energy_eV": {"HSE06": -833.824}, "of_which_Kumagai_Oba_correction_eV": 0.311, "nearest_atoms": ["Mg -0.76 -0.44 -1.25", "N 0.88 0.51 -1.88", "N -0.97 -0.56 0.75", "N -2.45 0.51 -1.86", "N -0.79 -2.38 -1.86", "N 0.76 0.44 3.28", "N 2.51 -0.57 0.59", "N 0.76 2.47 0.59"], "next_state_found": {"method": "HSE06", "higher_by_eV": {"HSE06": 0.07}, "net_spin_μB": 1, "structure": "One Mg lies on a 4-fold site of Al, with 4 N at 2.00 to 2.03 Å. A 4-fold site of Al is empty, 3.08 Å from the Mg. Its largest moments, in μB, are -0.84 on N, 0.81 on N and 0.81 on N. With opposed moments it may be a broken-symmetry stand-in, in which case the true spin state and the gaps to other spins may differ."}}, {"method": "HSE06", "charge": -2, "stable_for_fermi_levels_eV": [2.31, 2.92], "net_spin_μB": 2, "structure": "One Mg lies on a 4-fold site of Al, with 4 N at 1.99 to 2.07 Å. A 4-fold site of Al is empty, 3.06 Å from the Mg. Its largest moments, in μB, are 0.81 on N and 0.81 on N.", "energy_eV": {"HSE06": -831.516}, "of_which_Kumagai_Oba_correction_eV": 1.002, "nearest_atoms": ["Mg 0.79 0.46 1.23", "N -0.90 -0.52 0.89", "N 2.44 -0.54 0.64", "N 0.76 2.39 0.64", "N -2.48 0.54 -1.83", "N -0.77 -2.42 -1.83", "N 0.76 0.44 3.29", "N 0.99 0.58 -1.88"], "next_state_found": {"method": "HSE06", "higher_by_eV": {"HSE06": 0.16}, "net_spin_μB": 2, "structure": "One Mg lies on a 4-fold site of Al, with 4 N at 2.00 to 2.04 Å. A 4-fold site of Al is empty, 3.05 Å from the Mg. Its largest moments, in μB, are 0.83 on N, 0.74 on N and 0.11 on N."}}, {"method": "HSE06", "charge": -3, "stable_for_fermi_levels_eV": [2.92, 3.39], "net_spin_μB": 1, "structure": "One Mg lies on a 4-fold site of Al, with 4 N at 1.99 to 2.12 Å. A 4-fold site of Al is empty, 2.99 Å from the Mg. Its largest moments, in μB, are 0.81 on N.", "energy_eV": {"HSE06": -828.599}, "of_which_Kumagai_Oba_correction_eV": 2.124, "nearest_atoms": ["Mg -0.79 -0.46 1.18", "N 0.92 0.53 0.96", "N -2.46 0.54 0.68", "N -0.77 -2.40 0.68", "N 2.51 -0.54 -1.79", "N 0.79 2.46 -1.79", "N -0.96 -0.56 -1.78", "N -0.77 -0.44 3.30"], "next_state_found": {"method": "HSE06", "higher_by_eV": {"HSE06": 0.26}, "net_spin_μB": 1, "structure": "One Mg lies on a 4-fold site of Al, with 4 N at 2.02 to 2.10 Å. A 4-fold site of Al is empty, 2.82 Å from the Mg. Of the host's other atoms, these have drawn together: Al–N from 3.08 to 1.96 Å. Of the host's other atoms, these have drawn apart: Al–N from 1.90 to 2.70 Å. Its largest moments, in μB, are 0.74 on N."}}, {"method": "HSE06", "charge": -4, "stable_for_fermi_levels_eV": [3.39, 5.6], "net_spin_μB": 0, "structure": "One Mg lies on a 4-fold site of Al, with 4 N at 2.02 to 2.09 Å. A 4-fold site of Al is empty, 2.83 Å from the Mg. Of the host's other atoms, these have drawn together: Al–N from 3.08 to 1.96 Å. Of the host's other atoms, these have drawn apart: Al–N from 1.90 to 2.90 Å.", "energy_eV": {"HSE06": -825.211}, "of_which_Kumagai_Oba_correction_eV": 3.37, "nearest_atoms": ["Mg 0.74 0.43 -1.13", "N 0.97 0.56 0.91", "N -0.85 -0.50 -1.97", "N 0.81 2.36 -1.94", "N -2.46 0.58 0.50", "N 2.44 -0.48 -1.94", "N -0.73 -2.44 0.49", "N -0.72 -0.42 3.49", "Al 0.74 0.43 2.85"], "next_state_found": {"method": "HSE06", "higher_by_eV": {"HSE06": 0.12}, "net_spin_μB": 0, "structure": "One Mg lies on a 4-fold site of Al, with 4 N at 1.94 to 2.15 Å. A 4-fold site of Al is empty, 2.97 Å from the Mg. Of the host's other atoms, these have drawn together: Al–N from 3.08 to 2.05 Å."}}], "search": {"charges_tried": [-6, -5, -4, -3, -2, -1, 0, 1, 2, 3, 4], "r2SCAN_relaxations_in_the_small_cell": 749, "r2SCAN_relaxations_in_the_main_cell": 77, "HSE06_relaxations": 36}, "host_crystal": {"lattice": "relaxed in r²SCAN", "primitive_cell_Å": ["3.1066 0.0000 0.0000", "-1.5533 2.6904 0.0000", "0.0000 0.0000 4.9785"], "atoms_Å": ["Al 0.0000 1.7936 0.0010", "Al 1.5533 0.8968 2.4902", "N 0.0000 1.7936 1.9008", "N 1.5533 0.8968 4.3900"], "static_permittivity_in_r2SCAN_xx_yy_zz": [7.7, 7.7, 9.1], "supercells": {"small": {"atoms": 72, "nearest_image_Å": 9.6}, "main": {"atoms": 160, "nearest_image_Å": 12.4, "matrix": [[-4, 0, 0], [1, -2, 2], [2, 5, 0]], "k_point": [0.188, 0.145, 0.25]}, "large": {"atoms": 320, "nearest_image_Å": 15.9}}}, "notes_on_the_results": {"notes_with_values_in_HSE06_unless_they_name_another_method": ["Mg_Al–v_Al(+2) is metastable: in r²SCAN the same atoms are 2.88 eV lower as another defect, which isn't counted and wasn't itself searched. There: One N lies on a 4-fold site of Al, with 3 N at 1.57 to 1.59 Å. One Mg lies on a 4-fold site of Al, with 3 N at 1.96 to 1.99 Å. A 4-fold site of N is empty, 2.01 Å from the N and 1.99 Å from the Mg. Those two atoms are 3.29 Å apart. Of the host's other atoms, these have drawn together: Al–N from 3.08 to 2.25 Å.", "Mg_Al–v_Al(+2) has more of the host's atoms off their sites than at -4, so its further carriers may be held by the rearranged host as much as by the defect.", "Mg_Al–v_Al(0) has another spin within 0.1 eV, so its spin is undecided.", "Mg_Al–v_Al(-1) has another spin within 0.1 eV, so its spin is undecided.", "Mg_Al–v_Al(-4) has a charge correction of 3.4 eV, so its energy is less sure.", "Mg_Al–v_Al(-4) fits a point charge poorly, so its correction may be off by 0.2 eV, by a rough estimate.", "In r²SCAN, at some Fermi levels, the atoms of Mg_Al–v_Al are lower as another defect of charge +2, which isn't counted. There: One N lies on a 4-fold site of Al, with 3 N at 1.57 to 1.59 Å. One Mg lies on a 4-fold site of Al, with 3 N at 1.96 to 1.99 Å. A 4-fold site of N is empty, 2.01 Å from the N and 1.99 Å from the Mg. Those two atoms are 3.29 Å apart. Of the host's other atoms, these have drawn together: Al–N from 3.08 to 2.25 Å.", "Mg_Al–v_Al(+3) has a state in which atoms of the host have joined or left their sites to take the further holes, which isn't counted. It would lie under the less positive charges for a Fermi level below 0.45 eV.", "v_Al(+1) has another spin within 0.1 eV, so its spin is undecided.", "In r²SCAN, at some Fermi levels, the atoms of v_Al are lower as another defect of charge +3, which isn't counted. There: One N lies on a 4-fold site of Al, with 3 N at 1.57 to 1.58 Å. A 4-fold site of N is empty, 2.01 Å from the N. Of the host's other atoms, these have drawn together: Al–N from 3.08 to 2.26 Å."]}, "run_times": ["search of many r²SCAN relaxations, four at a time, in the small cell, 16 runs (71 to 72 atoms): 348 to 1,980 s each on 16 vCPUs (AMD EPYC).", "r²SCAN relaxation, in the main cell, 81 runs: 26 to 272 s each on 8 vCPUs (AMD EPYC, Intel Xeon).", "HSE06 band edges, in the primitive cell (4 atoms): 8 s on 32 vCPUs (AMD EPYC).", "r²SCAN band edges, in the primitive cell, 2 runs (4 atoms): 6 to 10 s each on 32 vCPUs (AMD EPYC).", "HSE06 relaxation, in the main cell, 37 runs: 5 to 14 s each on one H100.", "r²SCAN relaxation, in the large cell: 29 s on 32 vCPUs (AMD EPYC).", "r²SCAN relaxation, in the large cell, 7 runs: 5 to 10 s each on one H100.", "PBE0 relaxation, in the main cell, 8 runs: 4 to 8 s each on one H100.", "PBE0 band edges, in the primitive cell (4 atoms): 9 s on 32 vCPUs (AMD EPYC)."]}